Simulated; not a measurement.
{"material": "A free film of anatase (I4₁/amd) TiO2 with (100) faces, 7 layers of cations thick, at its crystal's own lattice, bare", "series": ["A free film of anatase (I4₁/amd) TiO2 with (100) faces, at its crystal's own lattice, bare. What changes is the thickness."], "method": "Plane-wave PAW DFT in VASP 6.6.1, with static nuclei and a 600 eV cutoff, on a neutral periodic film of Ti14O28 with 14 Å of vacuum and a dipole correction. It was cut from the crystal's r²SCAN+rVV10 structure (indexed on a cell of 3.775, 3.775 and 9.530 Å at 90.0°, 90.0° and 90.0°), with a face of 3.775 × 9.530 Å at 90.0°. Energies are on a 3×1 k-mesh that is shifted off Γ. Levels are on a 4×2 one with Γ, which can miss a band's edge, and so are HSE06's energies, as differences from r²SCAN+rVV10's. One-shot HSE06 is HSE06's energy and levels on r²SCAN+rVV10's orbitals, without self-consistency. There is no vibrational energy, substrate or electrode. The learned potential PET-MAD, with an electrostatic term of ours, relaxed 208 arrangements of a face on 1 cut between the layers of cations, with the inside held, and then 10 whole films. With its steps, r²SCAN+rVV10 relaxed 1 structure. No larger cell was searched, and no other phase unless the film fell into it. Every atom was free, with no symmetry. The other functionals' values are single points on that structure and on its crystal's. By our own marks, a film keeps its phase if at most a twentieth of its middle layers' bonds break, as few are new, and as vectors they lie within 0.35 Å of the crystal's on average. A bond that moves by over 1.2 Å counts as broken.", "known_errors": ["r²SCAN+rVV10's bare surface energies, as means over Wulff shapes, against 17 measured on oxides, nearly all by calorimetry on powders: 28% off on average (our mark is 25%), and 7 are too large in size; the changes between them are 79% off (mark 50%), and 37 of 49 go the right way. This missed our marks. The measurements disagree too: monoclinic ZrO2 has 3.45 J/m² by its heat of solution (Radha et al., 2009), and 1.93 by that of adsorbing water (Drazin and Castro, 2015).", "r²SCAN+rVV10's shifts of the outer atoms, against 18 from diffraction on TiO2, Al2O3, MgO and ZnO: 64% off on average (our mark is 40%), and 12 are too large in size; 16 of 18 have the right sign. This missed our marks.", "The crystals' ionisation energies in HSE06, one-shot or self-consistent, against 9 from photoemission on oxides and GaN: 7% off on average (our mark is 10%), and 3 are too large in size; the changes between them are 71% off (mark 50%), and 24 of 27 go the right way. This missed our marks.", "A search with twice the effort, from another seed, found a lower form, by over 0.02 J/m², in 0 of 40 bare films that keep their phase. The largest gain was 0.00 J/m², or 0% of their mean surface energy.", "The records give the forms so found, but a film with no such start may have missed as much.", "In PBEsol, Quantum ESPRESSO's energies for each area differ from VASP's by 1.1% on average, in 82 of our bare films.", "On average over the 83 of our bare TiO2 films that had both, one-shot HSE06 differs from self-consistent HSE06 by 1.2% in the energy for each area, -0.04 eV (-0.4%) in the ionisation energy and +0.40 eV (+10.1%) in the gap.", "All these functionals put the anatase, brookite and α-PbO₂-type crystals under rutile, but calorimetry has the first two 27 and 7 meV per cation over it (Ranade et al., 2002), so comparisons of TiO2's phases are biased against rutile."], "thickness_at_the_crystal's_density_nm": 1.32, "r²SCAN+rVV10_phase": "Of the 48 bonds that its middle has as cut, it has broken 0, and it has made 0 new. As vectors they lie 0.07 Å from the crystal's. The coordination there is 6.0. So it keeps its phase.", "energies": {"about": "The film's energy over that of its crystal, for the area of its two faces, so it's their mean.", "surface_energy_J_per_m2": {"r²SCAN+rVV10": 1.002, "r²SCAN": 0.817, "PBEsol": 0.73, "LDA": 0.949, "one-shot HSE06": 0.728, "spread_as_percent_of_the_main_value": 27}, "the_compound's_usual_phase": "rutile (P4₂/mnm)", "the_film's_energy_over_that_phase's_crystal_meV_per_cation": {"r²SCAN+rVV10": 317.2, "r²SCAN": 219.5, "PBEsol": 170.7, "LDA": 268.6, "one-shot HSE06": 142.9}, "its_own_crystal's_part_of_that_meV_per_cation": {"r²SCAN+rVV10": -4.3, "r²SCAN": -42.5, "PBEsol": -63.4, "LDA": -35.8, "one-shot HSE06": -90.5}}, "r²SCAN+rVV10_stress": {"about": "The film's stress beyond its crystal's, as the mean of its two faces. It's positive where a face would shrink, and x is along the cell's first axis.", "surface_stress_N_per_m": {"xx": 2.88, "yy": 1.54, "xy": 0.0}}, "levels_eV": {"the_top's_vacuum_over_the_bottom's": {"r²SCAN+rVV10": 0.0, "r²SCAN": 0.0, "PBEsol": 0.0, "LDA": 0.0}, "about_the_edges": "Against the vacuum beside each face. The film's own edges are its last filled and first empty levels, wherever in the film they lie. The crystal's edges are those of the bulk, placed by the mean potential at the middle layers' cations, so they leave out surface states and confinement.", "the_film's_own_edges": {"r²SCAN+rVV10": {"top": {"ionisation_energy": 7.34, "electron_affinity": 4.7}, "bottom": {"ionisation_energy": 7.34, "electron_affinity": 4.71}, "gap": 2.63}, "one-shot HSE06": {"top": {"ionisation_energy": 8.04, "electron_affinity": 3.88}, "bottom": {"ionisation_energy": 8.04, "electron_affinity": 3.88}, "gap": 4.16}}, "the_crystal's_edges": {"r²SCAN+rVV10": {"top": {"ionisation_energy": 7.38, "electron_affinity": 4.83}, "bottom": {"ionisation_energy": 7.38, "electron_affinity": 4.83}, "gap": 2.55}, "one-shot HSE06": {"top": {"ionisation_energy": 8.07, "electron_affinity": 4.01}, "bottom": {"ionisation_energy": 8.07, "electron_affinity": 4.02}, "gap": 4.06}}}, "r²SCAN+rVV10_structure": {"about": "Coordinations are Hoppe's effective ones, with their weighted bond lengths. An anion's charge is Bader's, with its hydrogens'. A face's anions are those down to 1.2 Å under its outer layer of cations.", "space_group_within_0.05_A": "Pmma", "its_cut_leaves_two_like_faces": true, "the_crystal": {"coordination": 6.0, "bond_A": 1.945, "bader_charge_e": 2.36, "anions": ["4 O on 3 cations at 1.95 Å, -1.18 e"]}, "layers_of_cations_from_the_top": {"coordination": [4.5, 5.7, 5.9, 6.0, 5.9, 5.7, 4.5], "bond_A": [1.881, 1.952, 1.937, 1.956, 1.937, 1.952, 1.881], "bader_charge_e": [2.28, 2.33, 2.37, 2.36, 2.37, 2.33, 2.28]}, "spacings_between_them_A": [1.655, 2.048, 1.849, 1.848, 2.048, 1.655], "their_changes_from_the_crystal's_percent": [-12.3, 8.5, -2.1, -2.1, 8.5, -12.3], "each_face's_anions_and_any_foreign_ones_inside": {"top": ["2 O on 2 cations at 1.83 Å, -1.03 e", "2 O on 3 cations at 2.00 Å, -1.25 e"], "bottom": ["2 O on 2 cations at 1.83 Å, -1.03 e", "2 O on 3 cations at 2.00 Å, -1.25 e"]}, "cell_A": [[3.775, 0.0, 0.0], [0.0, 9.53, 0.0], [0.0, 0.0, 25.8]], "fractional_positions": {"O": "0.0008 0.2117 0.7282; 0.5008 0.0380 0.7280; 0.0006 0.8060 0.7199; 0.5007 0.4438 0.7199; 0.5005 0.7069 0.6487; 0.0005 0.5423 0.6485; 0.5007 0.2799 0.6464; 0.0007 0.9691 0.6463; 0.0004 0.7943 0.5740; 0.5005 0.4539 0.5740; 0.0005 0.2080 0.5721; 0.5006 0.0402 0.5720; 0.5004 0.2907 0.5000; 0.0003 0.5411 0.5000; 0.5003 0.7067 0.4999; 0.0004 0.9571 0.4999; 0.0003 0.2079 0.4279; 0.5004 0.0401 0.4279; 0.5002 0.4538 0.4259; 0.0002 0.7942 0.4258; 0.5002 0.2797 0.3536; 0.0003 0.9689 0.3535; 0.0002 0.5420 0.3514; 0.5002 0.7066 0.3512; 0.5002 0.4434 0.2801; 0.0002 0.8056 0.2800; 0.0002 0.2113 0.2719; 0.5003 0.0377 0.2718", "Ti": "0.5008 0.2545 0.7152; 0.0008 0.9953 0.7151; 0.0005 0.7497 0.6510; 0.5005 0.4995 0.6509; 0.5005 0.2501 0.5717; 0.0006 0.9980 0.5715; 0.5003 0.4991 0.5000; 0.0002 0.7486 0.5000; 0.5003 0.2500 0.4283; 0.0004 0.9978 0.4283; 0.5002 0.4992 0.3490; 0.0002 0.7495 0.3489; 0.5002 0.2541 0.2848; 0.0003 0.9949 0.2848"}}, "run_times": ["a crystal's r²SCAN+rVV10 relaxation in VASP, with steps from PET-MAD, 2 runs (6 atoms): 218 to 370 s each on 8 vCPUs (AMD EPYC, Intel Xeon).", "a search of the faces with the learned potential PET-MAD, 2 runs (42 atoms): 116 to 252 s each on 16 vCPUs (AMD EPYC).", "a film's r²SCAN+rVV10 relaxation in VASP, with steps from PET-MAD (42 atoms): 547 s on 16 vCPUs (Intel Xeon).", "a film's single points in VASP, in r²SCAN+rVV10, r²SCAN, PBEsol and the LDA, with Bader's charges by critic2 (42 atoms): 688 s on 16 vCPUs (Intel Xeon).", "a film's one-shot HSE06 single point in VASP, after one in r²SCAN+rVV10 (42 atoms): 1,553 s on 16 vCPUs (AMD EPYC).", "a crystal's single points in VASP, in r²SCAN+rVV10, r²SCAN, PBEsol and the LDA, with Bader's charges by critic2, 3 runs (6 atoms): 139 to 302 s each on 8 vCPUs (AMD EPYC).", "a crystal's one-shot HSE06 single point in VASP, after one in r²SCAN+rVV10, 3 runs (6 atoms): 133 to 351 s each on 8 vCPUs (AMD EPYC)."]}